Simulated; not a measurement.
{"formula": "ZrGaSn", "space_group": "Cmcm", "property": "optical response and colour of a metal", "method": {"name": "r²SCAN", "program": "dft", "known_error": "In our tests on 21 metals, its reflectance near 633 nm missed the measured one by 4 percentage points in the median, but by 19 to 28 in copper, TiN and AuAl₂, and in an earlier test by 38 in VN."}, "notes": ["The spectrum is that of independent particles, without local fields or spin–orbit coupling. The free electrons' damping isn't calculated, but taken as 0.1 eV. The transitions between bands are smeared by 0.1 eV, and their lifetimes, which would smooth peaks and dips, are left out.", "A reflectance is a flat surface's at normal incidence, and the colour is that of its mirror reflection in daylight. They and ε are means over polarisations. The film is free-standing and has that mean ε, and the sunlight is AM1.5G. The sphere is far smaller than the wavelength, and a value for a range is a mean over photon energy.", "The lowest plasmon is taken as the first energy at which ε₁ rises through zero with an ε₂ under 2, or under 5 if that zero is sharp. The strongest peak of energy loss can lie far higher. Over 8 eV ε₁ often grazes zero, so the plasmon can be many eV wide, and another zero could have counted. Its energy hasn't been tested against measurement."], "values": {"unscreened_plasma_energy_of_free_electrons_eV": 4.68, "least_unscreened_plasma_energy_over_polarisations_eV": 3.89, "polarisation_of_plasmon_and_onset": "along c", "lowest_plasmon_eV": 15.45, "interband_onset_eV": null, "reflectance_percent": {"450 nm": 53, "550 nm": 55, "633 nm": 55, "650 nm": 55}, "permittivity_at_633_nm": {"ε1": 6.7, "ε2": 28}, "interband_ε2": {"0.5 eV": 27, "0.75 eV": 19, "1 eV": 20, "1.25 eV": 21, "1.5 eV": 23, "2 eV": 27, "3 eV": 19, "5 eV": 11}, "colour_CIELAB": {"L*": 79, "a*": 0, "b*": 2, "C*": 2}, "sunlight_absorbed_by_an_opaque_piece_percent": 44, "daylight_through_a_10_nm_film_percent": 18, "width_of_hyperbolic_range_eV": 0.0, "absorption_of_a_small_sphere_in_water_um2_per_um3": {"400 to 700 nm": 11, "700 to 1350 nm": 4.9}, "mean_interband_ε2_from_800_to_2500_nm": 21}, "structure": {"cell": {"a": 4.113, "b": 14.953, "c": 4.026}, "sites": [["Zr", "4c", 0, 0.0932, 0.25], ["Ga", "4c", 0, 0.4464, 0.25], ["Sn", "4c", 0, 0.7521, 0.25]], "relaxed_in": "r²SCAN", "starting_structure": "a calculated one from the Alexandria database"}, "ground_state": {"method": "r²SCAN", "program": "dft", "energy_above_hull_meV_per_atom": 57, "magnetic_order": "none"}, "notes_on_the_results": {"notes": ["The free electrons' plasma energy is 4.68 eV (4.6 along a, 3.9 along b and 5.4 along c). The plasmon is given for light polarised along c, where the crystal conducts best. That polarisation's ε₁ first rises through zero at 1.42 eV, but with an ε₂ of 20 that is too damped to count as a plasmon. The lowest zero that is sharp, or has little loss, is the plasmon at 15.45 eV.", "Up to 8 eV, the mean ε₂ of the transitions between bands has a local peak of 28 at 1.9 eV. For light polarised along c, the ε₂ of the transitions between bands is already over 1 at 0.3 eV, the lowest energy that is looked at, so no onset is given. A clear window, in which it stays under 1 just above the plasmon, is looked for only where the plasmon lies under 5 eV.", "At 633 nm, depending on the polarisation, it reflects 57% along a, 58% along b and 52% along c, a contrast of 6 points.", "The absorption of a small sphere of it in water has no strong, clear peak between 0.5 and 5 eV, but rises to 44 μm² per μm³ by 5 eV. The sphere's plasmon needs ε₁ near −3.5 and a small ε₂.", "From 2.26 eV to 3.38 eV, ε₁ is negative for one polarisation and positive for another, and that is the widest of several such stretches. But to count as hyperbolic it has to be larger in size than ε₂ in both, and no such range is 0.05 eV wide. Within that stretch it comes nearest at 2.84 eV, where ε is 2.4 + 23i along a, −2.9 + 17i along b and 4.3 + 19i along c."]}, "run_times": {"this_property": ["r²SCAN single point with independent-particle optics (6 atoms, 512 k-points, 256-point k-mesh for the optics, 86 bands, k·p interpolation between the k-points): 49 s on 4 vCPUs (AMD EPYC)."]}}